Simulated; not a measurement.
{"material": "amorphous La₆₁Al₂₉Ba₁₀ oxide", "nominal_atomic_percent": {"Al": 11.84, "Ba": 4.08, "La": 24.9, "O": 59.18}, "how_its_cells_were_made": "The learned potential PET-MAD-S 1.6 cooled 6 melts of about 99 atoms (starting temperature 3600 to 4400 K) at 80 to 97 K/ps, with its pressure corrected to DFT's, to 45% of their starting temperature, and then to 300 K in a few ps. VASP, in r²SCAN+rVV10 without spin, then relaxed each glass's atoms and volume at 0 K. Springs kept the hot anions from pairing. So fast a quench leaves more disorder than a real glass has, and the composition may really crystallise or unmix.", "cell": "Number 4 of 6. One cell's values scatter about the glass's.", "atoms_in_the_cell": {"Al": 12, "Ba": 4, "La": 26, "O": 61}, "structure": {"method": "A learned potential's quench, last relaxed in r²SCAN+rVV10 by our DFT code.", "cubic_cell_side_angstrom": 11.935, "positions_angstrom": {"Al": [[8.1, 2.46, 11.2], [2.52, 0.86, 9.66], [7.92, 8.59, 1.76], [5.01, 5.38, 4.3], [10.15, 0.66, 1.07], [1.9, 9.79, 9.46], [9.52, 8.66, 4.6], [9.39, 5.35, 10.71], [3.67, 8.7, 7.03], [11.31, 6.08, 4.42], [7.42, 7.9, 10.77], [10.77, 9.75, 2.13]], "Ba": [[0.14, 9.45, 6.53], [10.61, 8.23, 10.34], [7.22, 6.16, 7.72], [2.15, 7.27, 4.13]], "La": [[3.76, 6.83, 9.87], [10.46, 4.32, 1.87], [4.99, 11.86, 6.91], [8.06, 9.83, 7.29], [4.8, 10.32, 10.18], [7.85, 3.81, 4.57], [6.02, 8.29, 4.84], [8.07, 11.28, 10.49], [8.81, 1.61, 7.38], [3.32, 3.88, 11.53], [2.28, 11.27, 4.13], [2.6, 5.13, 7.08], [1.18, 1.77, 1.4], [11.45, 0.23, 9.6], [3.87, 2.52, 3.8], [1.7, 10.06, 0.71], [4.77, 8.01, 1.3], [7.46, 11.59, 3.72], [4.8, 0.41, 1.13], [6.59, 4.87, 1.1], [0.94, 6.55, 0.64], [5.76, 2.7, 9.07], [0.07, 3.86, 10.14], [1.26, 1.82, 6.45], [10.8, 0.6, 4.29], [10.75, 4.42, 6.94]], "O": [[1.91, 5.49, 10.46], [6.11, 11.81, 11.3], [8.19, 9.02, 0.03], [5.67, 8.13, 10.74], [0.9, 4.02, 0.66], [4.47, 4.78, 8.85], [7.88, 1.77, 9.6], [3.55, 4.65, 4.99], [3.22, 9.9, 8.26], [2.32, 11.22, 10.48], [6.3, 1.74, 7.1], [8.53, 1.41, 4.79], [9.68, 10.33, 5.2], [7.86, 6.19, 10.79], [11.47, 8.94, 0.72], [3.31, 9.36, 5.42], [2.62, 11.85, 1.91], [5.64, 4.12, 3.26], [2.24, 8.51, 10.63], [9.28, 3.75, 11.41], [1.43, 1.7, 3.76], [8.22, 8.04, 5.61], [8.2, 8.51, 9.28], [6.52, 10.94, 8.65], [8.44, 3.93, 6.93], [4.32, 5.88, 0.18], [7.07, 7.07, 1.61], [3.56, 2.53, 1.43], [3.4, 0.99, 5.6], [10.01, 4.91, 4.47], [11.54, 0.23, 0.07], [2.65, 7.34, 7.49], [0.07, 6.04, 2.79], [10.94, 2.2, 6.05], [6.32, 5.77, 5.38], [8.3, 4.05, 2.31], [10.78, 1.93, 2.13], [10.74, 2.26, 8.93], [10.22, 5.46, 9.15], [0.99, 3.83, 7.92], [5.37, 8.25, 7.15], [0.28, 10.33, 3.02], [5.49, 0.79, 3.25], [9.74, 11.25, 2.14], [4.59, 6.91, 3.53], [10.7, 5.95, 11.79], [1.86, 2.11, 10.69], [0.23, 9.8, 9.04], [0.56, 5.61, 5.67], [6.68, 9.5, 2.68], [4.2, 10.1, 0.52], [0.59, 11.66, 5.65], [10.98, 7.74, 4.91], [4.18, 1.01, 9.17], [2.41, 8.04, 1.73], [1.43, 0.61, 8.34], [8.74, 1.07, 0.15], [9.5, 11.36, 8.49], [9.41, 8.7, 2.79], [6.54, 10.63, 5.6], [6.42, 3.08, 11.46]]}}, "density": {"method": "The volume that VASP's r²SCAN+rVV10 gave after the learned potential's quench.", "known_error": "It was 4% from the measured density (root mean square) in 45 oxide glasses and dense films.", "g_per_cm3": 5.33}, "thermal_conductivity": {"method": "Calculated by the harmonic theory of Allen and Feldman, in r²SCAN+rVV10 without spin, by our plane-wave PAW DFT code. That relaxed the cell's atoms again at its volume, to 0.003 eV/Å, and found its force constants by perturbation theory, at 500 eV and Γ. They were interpolated to 4×4×4 wavevectors, with the long-ranged forces of the Born charges. A mode's diffusivity sums its couplings to the others by the heat flux, and we gave that sum's delta function a Gaussian's standard deviation of 0.87 meV, which is four spacings of the lower half of the modes. The modes have Bose–Einstein statistics, and the structure is frozen at every temperature. Anharmonicity, the long free paths of sound waves, any electrons' heat and a film's interfaces are left out.", "known_error": "It usually reads low, and it failed its check on films. For about 55 bulk oxide glasses at room temperature, it gave a median 0.8 of the measured value, and 0.65 to 1.1 for eight in ten. About a quarter of those were measured as diffusivities, which we multiplied by our own heat capacities. For 19 oxide and nitride films the median was 0.8 too, but that range was 0.5 to 1.6, and it predicted the changes between one laboratory's films no better than assuming none. In–Zn and In–Ga–Zn oxides read 0.45 to 0.75, and no oxide of Hf or Zr could be checked. Other temperatures are nearly unchecked, and the cold values can be much lower still, as Si₃N₄'s was at 100 K.", "cautions": ["Some of these results are doubtful; see the notes after them."], "at_300_k_w_per_m_k": 0.687, "along_x_y_and_z_at_300_k_w_per_m_k": [0.698, 0.681, 0.683], "by_temperature_w_per_m_k": {"100 K": 0.398, "150 K": 0.518, "200 K": 0.598, "250 K": 0.651, "300 K": 0.687, "400 K": 0.731, "500 K": 0.754, "600 K": 0.768}, "notes_on_the_results": {"cautions": ["In this cell, some interpolated modes away from Γ are imaginary, and are left out."]}}, "dielectric_response": {"method": "Perturbation theory in r²SCAN+rVV10 by our DFT code, on a shifted 2×2×2 mesh, with the ions' part from the harmonic modes at Γ. One soft mode can dominate that part in a cell.", "known_error": "These weren't themselves checked against measurements. In 356 oxide cells both constants were a median 2% above those of a method in VASP, whose static constant erred by about 25% against measured oxides. That one was 1.6 to 1.8 times too high for five of nine films with much La or Zr, and only 0.4 to 0.6 of the four highest measured constants, those of Nb₂O₅, SrTa₂O₆, LaLuO₃ and a bismuth borate.", "electronic_dielectric_constant": 3.73, "static_dielectric_constant": 23.3, "mean_born_charges_e": {"Al": 2.62, "Ba": 2.72, "La": 3.95, "O": -2.38}}, "run_times": ["r²SCAN+rVV10 relaxation, perturbation theory with a field and Allen–Feldman sums in our DFT code (103 atoms): 687 s on 16 vCPUs (AMD EPYC)."]}